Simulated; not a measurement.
{"material": "P6/mmm MgB₂(10-11) on Pm-3m YMg(110)", "family": "joints between two conductors", "design": {"substrate": "YMg", "film": "MgB2", "fit": 1}, "method": "One abrupt interface between two stoichiometric slabs in vacuum, at 0 K, with the film strained to the substrate. Indices are on the axes of each space group's standard setting. Each crystal was relaxed beforehand in r²SCAN+rVV10 in VASP. The learned potential PET-MAD ranked its faces and endings, and with D3 chose the arrangement, and but for magnetic metals and some other magnets set the film's thinning and inner displacements and each slab's far face, which DFT holds as they are. r²SCAN+rVV10 in our DFT code (PAW, 480 eV, dipole correction) relaxed up to 6 Å on each side of the interface, and the same atoms of each slab alone, for up to three pairs of endings. The values are those of the pair with the highest work of separation less the cost of its two cuts, which is the potential's less what the bare slabs gain in DFT.", "check_against_measurements": {"summary": "The works were compared with published values for 30 pairs. The 6 pairs of solid elements, whose values rest on estimated surface energies, were 0.27 J/m² off (root mean square), but the 24 of a metal on a carbide, nitride or boride, mostly measured as liquid drops and then raised by 28% (the median by which the solid metals' calculated surface energies exceed their liquids' measured surface tensions), were 1.3 J/m² too high on average, and their differences hardly beat predicting none (1.15 against 1.26 J/m²). The work functions of 41 faces, nearly all of elements, were 0.31 eV off, and 0.11 eV too low on average. Works between other compounds, and the distance, are unchecked. About a fifth of the library was added after this comparison: most of its magnets, ordered alloys and semimetals, every crystal of over 24 atoms, and those with Pr, Nd or a noble gas.", "properties": {"work of separation": {"bar": "missed, with an error in a change of 1.18 J/m², against a bar of 0.45 and 1.44 for predicting no change", "least_change_taken_as_resolved": "1.45 J/m²"}, "contact potential": {"bar": "missed, with an error in a change of 0.41 eV, against a bar of 0.30 and 0.82 for predicting no change", "least_change_taken_as_resolved": "0.45 eV"}}}, "warnings": ["Nothing tests how far the two crystals would react in time, or whether this interface could be grown. Other faces, endings or oxygen contents can give very different values."], "substrate": {"formula": "YMg", "space_group": "Pm-3m", "lattice_lengths_A": [3.802, 3.802, 3.802], "face": "(110)", "cells_in_the_ending": 1, "outer_planes_before_relaxing": "YMg, YMg at 2.7 Å", "on_the_relaxed_bare_face": "each element's outermost atom lies at a depth of 0.0 Å for Mg and 0.2 Å for Y", "bare_work_function_eV": 3.72}, "film": {"formula": "MgB2", "space_group": "P6/mmm", "lattice_lengths_A": [3.068, 3.068, 3.491], "face": "(10-11)", "cells_in_the_ending": 1, "outer_planes_before_relaxing": "B, Mg at 0.4 Å, B at 0.7 Å, B at 2.1 Å", "on_the_relaxed_bare_face": "each element's outermost atom lies at a depth of 0.0 Å for B and 0.2 Å for Mg", "note": "The lattice lengths are the unstrained crystal's, and the bare levels the strained film's.", "bare_work_function_eV": 3.63}, "fit": "6 cells of MgB₂(10-11) on 4 of YMg(110), with [2-1-1-3] along [1-12], in 81.8 Å² and 148 atoms; the film is strained by +1.2% and +0.1% in the plane and −0.1% along its normal", "values": {"work_of_separation_J_per_m2": 2.44, "shortest_distance_across_A": 2.36, "contact_potential_eV": -0.09}, "standard_errors": {}, "definitions": {"work_of_separation_J_per_m2": "The energy to part the interface into two relaxed slabs, with the film still strained.", "shortest_distance_across_A": "The shortest distance between an atom of the substrate and one of the film.", "contact_potential_eV": "The film's work function less the substrate's, on the bare faces that join."}, "search": ["the learned potential PET-MAD, with D3's dispersion, relaxed 32 placings, and has a work of separation of 2.62 J/m² for this one", "YMg ends, before relaxing and in one cell of its face, in YMg, YMg at 2.7 Å", "MgB₂ ends, before relaxing and in one cell of its face, in B, Mg at 0.4 Å, B at 0.7 Å, B at 2.1 Å"], "other_endings": [], "bonding": "shortest distance across 2.36 Å (B–Mg, the film's atom first); contacts within 1.17 times their covalent radii and 0.7 Å of both atoms' shortest: B–Mg 7.3 per nm² at 2.36–2.62 Å, B–Y 14.7 per nm² at 2.48–2.92 Å, Mg–Mg 3.7 per nm² at 2.90–3.23 Å, Mg–Y 7.3 per nm² at 3.04–3.25 Å", "structure": {"cell_A": [[7.605, 5.377, 0.0], [-7.605, 5.377, 0.0], [0.0, 0.0, 38.4]], "symbols": "Y Mg Y Mg Y Mg Y Mg Y Mg Y Mg Y Mg Y Mg Y Mg Y Mg Y Mg Y Mg Y Mg Y Mg Y Mg Y Mg Y Mg Y Mg Y Mg Y Mg B Mg B B Mg B B Mg B B Mg B B Mg B B Mg B B Mg B B Mg B B Mg B B Mg B B Mg B B Mg B B Mg B B Mg B B Mg B B Mg B B Mg B B Mg B B Mg B B Mg B B Mg B B Mg B B Mg B B Mg B B Mg B B Mg B B Mg B B Mg B B Mg B B Mg B B Mg B B Mg B B Mg B B Mg B B Mg B B Mg B", "substrate_atoms": 40, "positions_from_the_learned_potential_A": [[-3.8, 5.37, 7.45], [-1.9, 8.06, 7.29], [3.8, 2.69, 9.96], [-1.9, 5.38, 10.05], [-3.8, 5.38, 12.68], [-1.9, 8.07, 12.68], [-3.8, 8.06, 15.37], [-1.77, 5.36, 15.35], [-3.34, 5.5, 18.1], [-1.63, 8.17, 17.87], [-0.0, 10.74, 7.45], [1.9, 2.68, 7.29], [-0.0, 2.69, 9.96], [-5.7, 5.38, 10.05], [-0.0, 0.0, 12.68], [1.9, 2.69, 12.68], [0.01, 2.63, 15.32], [-5.73, 5.39, 15.61], [7.12, 5.61, 18.16], [2.25, 2.42, 18.33], [-0.0, 5.37, 7.45], [1.9, 8.06, 7.29], [-0.0, 8.06, 9.96], [1.9, 5.38, 10.05], [-0.0, 5.38, 12.68], [1.9, 8.07, 12.68], [0.03, 8.07, 15.27], [1.88, 5.36, 15.27], [0.24, 4.86, 18.13], [1.51, 8.39, 18.25], [3.8, 5.37, 7.45], [-1.9, 2.68, 7.29], [3.8, 8.06, 9.96], [5.7, 5.38, 10.05], [3.8, 5.38, 12.68], [-1.9, 2.69, 12.68], [-3.84, 2.74, 15.3], [5.63, 5.34, 15.35], [3.55, 5.86, 18.09], [-2.07, 2.9, 17.92], [4.48, 5.1, 31.11], [4.36, 7.63, 30.98], [2.96, 5.64, 30.79], [2.34, 4.76, 29.2], [4.75, 5.49, 28.76], [-3.0, 2.59, 28.52], [3.99, 7.1, 27.09], [2.56, 5.08, 26.73], [4.95, 5.76, 26.4], [4.33, 4.88, 24.99], [4.17, 7.34, 24.66], [2.74, 5.35, 24.31], [-1.66, 1.73, 22.93], [4.55, 5.15, 22.57], [4.38, 7.55, 22.2], [3.8, 6.64, 20.7], [-1.43, 2.06, 20.62], [4.95, 5.48, 20.06], [1.95, 6.89, 31.11], [1.83, 9.42, 30.98], [0.43, 7.43, 30.79], [-0.19, 6.56, 29.2], [2.22, 7.28, 28.76], [-5.53, 4.38, 28.52], [1.46, 8.89, 27.09], [0.03, 6.87, 26.73], [2.41, 7.55, 26.4], [1.79, 6.67, 24.99], [1.64, 9.13, 24.66], [0.2, 7.14, 24.3], [-4.2, 3.52, 22.9], [1.99, 6.91, 22.57], [1.85, 9.35, 22.22], [1.26, 8.45, 20.74], [-4.01, 3.7, 20.53], [2.23, 7.1, 20.1], [0.68, 2.41, 31.11], [0.56, 4.94, 30.98], [-0.84, 2.95, 30.79], [-1.46, 2.07, 29.2], [0.95, 2.8, 28.76], [0.8, 5.28, 28.52], [0.19, 4.41, 27.09], [-1.24, 2.39, 26.73], [1.15, 3.07, 26.4], [0.53, 2.19, 24.99], [0.35, 4.67, 24.67], [-1.05, 2.64, 24.3], [2.09, 4.47, 22.94], [0.69, 2.48, 22.6], [0.49, 4.95, 22.23], [-0.14, 4.12, 20.74], [2.24, 4.69, 20.62], [0.84, 2.83, 20.14], [-0.59, 8.69, 31.11], [6.9, 5.84, 30.98], [-2.11, 9.23, 30.79], [-2.73, 8.35, 29.2], [-0.32, 9.07, 28.76], [-0.46, 0.8, 28.52], [6.53, 5.3, 27.09], [-2.51, 8.66, 26.73], [-0.12, 9.34, 26.4], [-0.74, 8.47, 24.99], [6.71, 5.55, 24.67], [-2.32, 8.93, 24.29], [-6.72, 5.32, 22.93], [-0.54, 8.74, 22.55], [6.95, 5.79, 22.25], [6.41, 4.96, 20.75], [-6.42, 5.61, 20.63], [-0.2, 9.09, 20.02], [-1.86, 4.21, 31.11], [-1.97, 6.73, 30.98], [-3.38, 4.74, 30.79], [-3.99, 3.87, 29.2], [-1.59, 4.59, 28.76], [-1.73, 7.07, 28.52], [-2.34, 6.2, 27.09], [-3.77, 4.18, 26.73], [-1.39, 4.86, 26.4], [-2.01, 3.98, 24.99], [-2.18, 6.46, 24.65], [-3.58, 4.43, 24.3], [-0.45, 6.26, 22.91], [-1.85, 4.27, 22.54], [-2.03, 6.74, 22.19], [-2.68, 5.89, 20.69], [-0.29, 6.61, 20.57], [-1.65, 4.64, 19.98], [-4.39, 6.0, 31.11], [3.1, 3.15, 30.98], [-5.91, 6.54, 30.79], [-6.53, 5.66, 29.2], [-4.12, 6.38, 28.76], [3.34, 3.49, 28.52], [2.73, 2.61, 27.09], [-6.31, 5.97, 26.73], [-3.92, 6.65, 26.4], [-4.54, 5.78, 24.99], [2.9, 2.87, 24.67], [-6.11, 6.23, 24.31], [-2.97, 8.06, 22.9], [-4.35, 6.05, 22.59], [3.05, 3.16, 22.25], [2.4, 2.3, 20.83], [-2.82, 8.39, 20.52], [-4.24, 6.45, 20.15]], "relaxed_positions_A": [[-3.8, 5.37, 7.45], [-1.9, 8.06, 7.29], [3.8, 2.69, 9.96], [-1.9, 5.38, 10.05], [-3.8, 5.38, 12.68], [-1.9, 8.07, 12.68], [-3.76, 8.11, 15.41], [-1.77, 5.37, 15.35], [-3.35, 5.4, 18.08], [-1.53, 7.88, 17.87], [-0.0, 10.74, 7.45], [1.9, 2.68, 7.29], [-0.0, 2.69, 9.96], [-5.7, 5.38, 10.05], [0.0, 0.0, 12.68], [1.9, 2.69, 12.68], [0.03, 2.64, 15.29], [-5.72, 5.4, 15.56], [6.91, 5.42, 18.16], [2.2, 2.33, 18.29], [-0.0, 5.37, 7.45], [1.9, 8.06, 7.29], [-0.0, 8.06, 9.96], [1.9, 5.38, 10.05], [0.0, 5.38, 12.68], [1.9, 8.07, 12.68], [0.03, 8.08, 15.23], [1.87, 5.36, 15.24], [0.23, 4.84, 18.11], [1.51, 8.42, 18.24], [3.8, 5.37, 7.45], [-1.9, 2.68, 7.29], [3.8, 8.06, 9.96], [5.7, 5.38, 10.05], [3.8, 5.38, 12.68], [-1.9, 2.69, 12.68], [-3.82, 2.73, 15.26], [5.64, 5.4, 15.28], [3.48, 5.9, 18.07], [-2.04, 2.82, 17.83], [4.46, 5.09, 31.16], [4.34, 7.62, 31.03], [2.94, 5.63, 30.84], [2.32, 4.75, 29.26], [4.73, 5.48, 28.81], [-3.02, 2.58, 28.57], [3.97, 7.09, 27.14], [2.54, 5.07, 26.78], [4.93, 5.75, 26.45], [4.31, 4.87, 25.04], [4.16, 7.34, 24.69], [2.73, 5.34, 24.36], [-1.67, 1.74, 22.92], [4.53, 5.15, 22.59], [4.38, 7.59, 22.21], [3.78, 6.67, 20.69], [-1.43, 2.09, 20.57], [4.92, 5.54, 20.07], [1.92, 6.88, 31.16], [1.81, 9.41, 31.03], [0.4, 7.42, 30.84], [-0.21, 6.55, 29.26], [2.2, 7.27, 28.81], [-5.55, 4.37, 28.57], [1.44, 8.88, 27.14], [0.01, 6.86, 26.78], [2.39, 7.54, 26.45], [1.77, 6.66, 25.04], [1.62, 9.13, 24.69], [0.19, 7.14, 24.34], [-4.21, 3.54, 22.91], [1.97, 6.93, 22.61], [1.85, 9.39, 22.22], [1.24, 8.47, 20.75], [-4.03, 3.71, 20.52], [2.21, 7.13, 20.13], [0.66, 2.4, 31.16], [0.54, 4.93, 31.03], [-0.86, 2.94, 30.84], [-1.48, 2.07, 29.26], [0.93, 2.79, 28.81], [0.78, 5.27, 28.57], [0.17, 4.4, 27.14], [-1.26, 2.38, 26.78], [1.12, 3.06, 26.45], [0.5, 2.18, 25.04], [0.34, 4.66, 24.7], [-1.06, 2.65, 24.34], [2.08, 4.48, 22.94], [0.69, 2.47, 22.62], [0.51, 4.96, 22.25], [-0.14, 4.12, 20.73], [2.23, 4.71, 20.6], [0.86, 2.85, 20.16], [-0.61, 8.68, 31.16], [6.88, 5.83, 31.03], [-2.13, 9.22, 30.84], [-2.75, 8.34, 29.26], [-0.34, 9.06, 28.81], [-0.48, 0.79, 28.57], [6.51, 5.29, 27.14], [-2.53, 8.65, 26.78], [-0.14, 9.33, 26.45], [-0.76, 8.46, 25.04], [6.7, 5.55, 24.7], [-2.34, 8.92, 24.34], [-6.74, 5.34, 22.93], [-0.57, 8.74, 22.58], [6.93, 5.82, 22.26], [6.38, 4.97, 20.73], [-6.43, 5.61, 20.55], [-0.23, 9.06, 20.08], [-1.88, 4.2, 31.16], [-1.99, 6.72, 31.03], [-3.4, 4.74, 30.84], [-4.02, 3.86, 29.26], [-1.61, 4.58, 28.81], [-1.75, 7.06, 28.57], [-2.37, 6.19, 27.14], [-3.8, 4.17, 26.78], [-1.41, 4.85, 26.45], [-2.03, 3.98, 25.04], [-2.19, 6.45, 24.69], [-3.6, 4.43, 24.34], [-0.46, 6.26, 22.92], [-1.85, 4.26, 22.58], [-2.03, 6.75, 22.2], [-2.67, 5.89, 20.66], [-0.26, 6.61, 20.55], [-1.64, 4.66, 20.0], [-4.41, 5.99, 31.16], [3.08, 3.14, 31.03], [-5.93, 6.53, 30.84], [-6.55, 5.65, 29.26], [-4.14, 6.37, 28.81], [3.32, 3.48, 28.57], [2.7, 2.61, 27.14], [-6.33, 5.96, 26.78], [-3.95, 6.64, 26.45], [-4.57, 5.77, 25.04], [2.89, 2.87, 24.69], [-6.13, 6.23, 24.35], [-2.97, 8.06, 22.89], [-4.37, 6.04, 22.61], [3.07, 3.19, 22.23], [2.4, 2.31, 20.78], [-2.81, 8.42, 20.44], [-4.22, 6.46, 20.16]], "largest_force_eV_per_A": 0.076}, "run_times": ["structure search with the learned potential PET-MAD and D3 (148 atoms): 334 s on 16 vCPUs (AMD EPYC).", "r²SCAN+rVV10 relaxation of a slab in our DFT code, 3 runs (40 to 148 atoms): 22 to 182 s each on 16 vCPUs (AMD EPYC).", "r²SCAN+rVV10 single point of a slab in our DFT code, 3 runs (40 to 148 atoms): 29 to 255 s each on 16 vCPUs (AMD EPYC, Intel Xeon)."]}